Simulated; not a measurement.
{"formula": "TbNi4Au", "space_group": "F-43m", "property": "magnetic ground state among collinear orders", "method": {"name": "r²SCAN", "program": "our DFT code", "known_error": "On metals of V to Ni other than oxides and halides in our tests, it told rightly whether a magnet has a net moment or is an antiferromagnet in 82 of 96, made strong magnets' net moments 14% too large on average, and gave moments to 13 of 22 that have no magnetic order. Its competing phases and elements may have used one too. Put on one zero, their energies agreed within 0.13 meV per atom in nine of ten, but about one magnetic run in fifty ended in another state."}, "notes": ["The moments are spins alone, and a site's is that within a sphere whose radius is about 0.4 of its atom's shortest bond.", "The values with spin–orbit coupling rest on a further run, with no atom moved and the spins started along c. All the others leave it out. That run, and the one without it on the same k-points, are VASP's in r²SCAN, since our DFT code can't add it with our PAW files that hold 4f electrons in the core. VASP's hold them there too.", "Moments that are too large can reverse the polarisation's sign, as they do in iron.", "Tb is calculated as trivalent, with its 4f electrons held in the core, so their moment and levels are left out. Its PAW file is pslibrary's, regenerated with an added f projector that was set by agreement with VASP.", "In our tests r²SCAN made most magnetic metals' net moments too large, a few by over half. A weak moment can be several times too large, and even a large one may not be real.", "The ground state's values with spin–orbit coupling are our DFT code's without it, plus the changes that VASP finds in r²SCAN, since our DFT code can't add it with our PAW files that hold 4f electrons in the core."], "caution": "Some of these results are doubtful; see the notes after them.", "values": {"magnetic_order_without_4f_moments": "ferromagnetic", "kind_of_order_is_decided_in_this_method": true, "net_moment_without_4f_moments_μB_per_formula_unit": 1.39, "magnetisation_without_4f_moments_T": 0.2, "site_moments_without_4f_moments_μB": {"Tb": -0.06, "Ni": 0.42}, "spin_polarisation_at_fermi_level_percent_without_4f_moments": -71, "with_spin_orbit": {"sizes_of_spin_moments_without_4f_moments_μB": {"Ni": 0.4}, "net_spin_moment_without_4f_moments_μB_per_formula_unit": 1.33}, "without_it_on_the_same_k_points": {"sizes_of_spin_moments_without_4f_moments_μB": {"Ni": 0.4}, "net_spin_moment_without_4f_moments_μB_per_formula_unit": 1.32}, "list_of_orders": [{"order": "parallel spins", "energy_meV_per_magnetic_atom": 0}, {"order": "no moments", "energy_meV_per_magnetic_atom": 4.7}]}, "structure": {"cell": {"a": 6.924}, "sites": [["Tb", "4a", 0, 0, 0], ["Ni", "16e", 0.6241, 0.6241, 0.6241], ["Au", "4c", 0.25, 0.25, 0.25]], "relaxed_in": "r²SCAN", "starting_structure": "a calculated one from the Materials Project"}, "ground_state": {"method": "r²SCAN", "program": "our DFT code", "energy_above_hull_meV_per_atom": 27}, "notes_on_the_results": {"notes": ["By their coarse meshes of k-points, the list's energies can be several meV off.", "The polarisation is averaged over about 0.1 eV, and is negative since it favours the minority spin.", "Learned potentials relaxed some other structures of this formula and put them higher, and DFT didn't calculate them, so one may still be lower.", "DFT often gives a metal weak moments, outside its 4f shells, that the real one lacks, so this one's may not be real.", "This is the lowest state found from nine collinear starts. The list's distances and energies, per Ni, are from rougher runs with fewer k-points, on the structure relaxed from parallel spins. With the full k-points, and relaxed only where that promised a gain, the best other state lies 8.4 meV per Ni higher."]}}